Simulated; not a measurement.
{"formula": "FeCuZn6", "space_group": "P4/mmm", "property": "magnetic ground state among collinear orders", "method": {"name": "r²SCAN", "program": "dft", "known_error": "On metals of V to Ni other than oxides and halides in our tests, it told rightly whether a magnet has a net moment or is an antiferromagnet in 82 of 96, made strong magnets' net moments 14% too large on average, and gave moments to 13 of 22 that have no magnetic order. Its competing phases and elements may have used any of our builds. Put on one zero, their energies agreed within 0.13 meV per atom in nine of ten, but about one magnetic run in fifty ended in another state."}, "notes": ["The moments are spins alone, and a site's is that within a sphere whose radius is about 0.4 of its atom's shortest bond.", "A label such as Zn1 counts that element's sites, in the structure's order.", "r²SCAN puts the magnetic metals Cr, Fe and Co too low in energy beside many of their compounds, so one that has been made can seem unstable, most of all where that element is among its competing phases.", "Plain r²SCAN's moments in the antiferromagnetic metals that we tested were about right where the measured ones are large, but 1 to 2 μB too high where those are about 2 μB or less. Plain r²SCAN also gives moments, small or large, to many metals that have no magnetic order."], "caution": "Some of these results are doubtful; see the notes after them.", "structure": {"cell": {"a": 3.752, "c": 7.461}, "sites": [["Fe", "1a", 0, 0, 0], ["Cu", "1b", 0, 0, 0.5], ["Zn", "1c", 0.5, 0.5, 0], ["Zn", "1d", 0.5, 0.5, 0.5], ["Zn", "4i", 0, 0.5, 0.2506]], "relaxed_in": "r²SCAN", "starting_structure": "a calculated one from the Alexandria database"}, "values": {"magnetic_order": "antiferromagnetic", "kind_of_order_is_decided_in_this_method": true, "net_moment_μB_per_formula_unit": 0.0, "site_moments_μB": {"Fe": [2.56, -2.56], "Zn1": [0.05, -0.05]}, "list_of_orders": [{"order": "the ground state's order (spins opposed in none of the Fe–Fe pairs at 3.74 Å and 1/3 at 7.49 Å)", "energy_meV_per_magnetic_atom": -38}, {"order": "parallel spins", "energy_meV_per_magnetic_atom": 0}, {"order": "spins opposed in all of the Fe–Fe pairs at 3.74 Å and 1/3 at 7.49 Å", "energy_meV_per_magnetic_atom": 9.8}, {"order": "spins opposed in all of the Fe–Fe pairs at 3.74 Å and none at 7.49 Å", "energy_meV_per_magnetic_atom": 9.9}]}, "ground_state": {"method": "r²SCAN", "program": "dft", "energy_above_hull_meV_per_atom": 32}, "notes_on_the_results": {"notes": ["By their coarse meshes of k-points, the list's energies can be several meV off.", "Spins are parallel out to 5.31 Å, and opposed in all of the Fe–Fe pairs at 7.46 Å and in none at 7.50 Å. The spins form alternating (001) layers, 7.5 Å apart.", "This is the lowest state found from seven collinear starts. The list's distances and energies, per Fe, are from rougher runs with fewer k-points, on the structure relaxed from parallel spins. With the two compared states relaxed and with the full k-points, this state lies 44 meV per Fe below parallel spins. The list leaves out further states, from +13.7 up."]}}